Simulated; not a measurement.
{"formula": "Cu3Zn3(AsO4)4", "space_group": "P2_1/c", "property": "magnetic ground state among collinear orders", "method": {"name": "r²SCAN+U (U = 3 eV on Cu)", "program": "dft", "known_error": "It can choose the wrong order, or give one to a crystal that really has none, and on three antiferromagnets of divalent Cu in our tests, r²SCAN with a U made the strongest coupling 1.3 to 1.9 times the measured one. Its competing phases and elements may have used any of our builds. Put on one zero, their energies agreed within 0.13 meV per atom in nine of ten, but about one magnetic run in fifty ended in another state."}, "notes": ["The moments are spins alone, and a site's is that within a sphere whose radius is about 0.4 of its atom's shortest bond.", "A label such as Cu1 counts that element's sites, in the structure's order.", "In our tests on ten oxides and oxychlorides of divalent Cu, the gap in r²SCAN with a U missed measured ones by 0.4 eV on average, and was from 1.0 too narrow to 0.4 too wide."], "caution": "Some of these results are doubtful; see the notes after them.", "structure": {"cell": {"a": 8.523, "b": 5.089, "c": 15.432, "beta": 111.09}, "sites": [["Cu", "2a", 0, 0, 0], ["Cu", "4e", 0.2928, 0.005, 0.6223], ["Zn", "2d", 0.5, 0, 0.5], ["Zn", "4e", 0.1987, 0.5497, 0.7158], ["As", "4e", 0.0849, 0.4942, 0.8978], ["As", "4e", 0.4645, 0.5109, 0.3512], ["O", "4e", 0.004, 0.7016, 0.3956], ["O", "4e", 0.0711, 0.7139, 0.0916], ["O", "4e", 0.1068, 0.097, 0.3], ["O", "4e", 0.2543, 0.078, 0.4932], ["O", "4e", 0.3125, 0.5907, 0.2458], ["O", "4e", 0.3461, 0.1117, 0.154], ["O", "4e", 0.4061, 0.68, 0.4261], ["O", "4e", 0.4812, 0.1835, 0.3691]], "relaxed_in": "r²SCAN+U (U = 3 eV on Cu)", "starting_structure": "a calculated one from the Materials Project"}, "values": {"magnetic_order": "ferrimagnetic", "kind_of_order_is_decided_in_this_method": false, "net_moment_μB_per_formula_unit": 1.0, "magnetisation_T": 0.037, "site_moments_μB": {"Cu1": -0.71, "Cu2": 0.73, "O1": -0.06, "O4": 0.05, "O5": 0.06, "O6": 0.03}, "list_of_orders": [{"order": "spins opposed in none of the Cu1–Cu2 pairs at 3.57 Å, all at 3.61 Å, half of the Cu2–Cu2 pairs at 4.95 Å and all at 6.03 Å", "energy_meV_per_magnetic_atom": -4.4}, {"order": "spins opposed in none of the Cu1–Cu2 pairs at 3.57 Å, all at 3.61 Å, half of the Cu2–Cu2 pairs at 4.95 Å and none at 6.03 Å", "energy_meV_per_magnetic_atom": -4.3}, {"order": "the ground state's order (spins opposed in all of the Cu1–Cu2 pairs at 3.57 Å, all at 3.61 Å, none of the Cu2–Cu2 pairs at 4.95 Å and none at 6.03 Å)", "energy_meV_per_magnetic_atom": -3.7}, {"order": "parallel spins", "energy_meV_per_magnetic_atom": 0}]}, "ground_state": {"method": "r²SCAN+U", "program": "dft", "energy_above_hull_meV_per_atom": 25}, "notes_on_the_results": {"notes": ["By their coarse meshes of k-points, the list's energies can be several meV off.", "The magnetic order is undecided, since the lowest states are too close to rank with confidence. One of them has opposed spins and no net moment, and the values are for another. Spins are opposed in all of the Cu1–Cu2 pairs at 3.57 Å and in all at 3.61 Å.", "No state is clearly lower than this one, of those found from 21 collinear starts. The list's distances and energies, per Cu, are from rougher runs with fewer k-points, on the structure relaxed from parallel spins. With the full k-points, and relaxed only where that promised a gain, this state lies 3.6 meV per Cu below parallel spins. Relaxing this order promised next to no gain, so its structure is the one to which the parallel start relaxed. The gap depends on the order: in r²SCAN+U and on the same k-points, another state, with opposed spins and no net moment, has a gap that is 0.17 eV wider. The list leaves out further states, from −3.6 up.", "The electrons with a U may settle in several states, and this is the lowest that a search found in this cell."]}}